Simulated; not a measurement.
{"material": "amorphous Zr₀.₈Ta₀.₂O₂.₁ on 4H-SiC", "family": "amorphous insulators on GaN and silicon carbide", "design": {"channel": "4H-SiC", "host": "Zr", "guest": "Ta", "share": 0.2, "nitrogen": 0}, "what": "one periodic stack of amorphous Zr₀.₈Ta₀.₂O₂.₁ and 4H-SiC(0001), with two interfaces", "formula": "Ta6Zr24C120H24O75Si120", "method": "Quenched from the melt with the learned potential PET-MAD, and partly relaxed in r²SCAN with the channel's inner planes held. The barriers use this stack's line-up, HSE06 edges for the channel, and dielectric-dependent PBE0 edges for the vibrating glass. The channel is two mirrored halves, whose backs are capped with hydrogen and face each other across a gap.", "check_against_measurements": {"summary": "Barriers for holes were compared with 18 photoemission values from three groups, mostly of simple oxides on GaN. A change of insulator within one group's values was 0.63 eV off, against 1.03 eV for predicting no change, but among the metal oxides alone it was hardly better than predicting no change. Barriers for electrons failed the same check (1.6 eV off, no better than no change), and oxynitrides, the interface's own dipole and the other properties are unchecked.", "properties": {"barrier for holes": {"bar": "missed, with an error in a change of 0.63 eV, where 0.5 was allowed and predicting no change gives 1.03", "least_change_taken_as_resolved": "0.65 eV"}}, "failed": {"barrier for electrons": "an error in a change of 1.63 eV, against a bar of 0.50 and 1.60 for predicting no change"}}, "known_limit": "Against 12 measured cases on GaN and SiC, ten of this method's conduction edges were within about 0.8 eV, as often high as low. MgO's was about 3 eV too low, and that of an oxide of Al and Ti 1.5 eV too high. So a change in the barrier for electrons between insulators was no better than predicting none.", "caveats": ["By our own rule, a cell is partly crystallised if its cations' strongest Bragg peak is over half a perfect crystal's. Glassy ones have 0.15 to 0.4 of it, and some lie between.", "The hybrid's gaps of these glasses can miss those of real films by about 2 eV either way. Silica's is 9.9 eV against a measured 8.9 (Afanas'ev and Stesmans, 2000), and MgO's barriers on GaN are 2.3 eV for holes and 0.1 for electrons, against a measured 1.2 and 2.8 (Supardan and colleagues, 2019)."], "quench_ps": 13.8, "partly_crystallised": false, "strongest_bragg_peak_of_the_cations": 0.185, "barriers_ev": {"electrons": 0.292, "holes": 2.12}, "r2scan_gap_at_one_k_point_ev": 2.517, "largest_force_left_ev_angstrom": 0.094, "structure_from_learned_potential": {"lattice_angstrom": [[9.228, 5.328, 0.0], [-9.228, 5.328, 0.0], [0.0, 0.0, 43.457]], "sites_fractional": [["Si", 0.0035, 0.5037, 0.629], ["Si", 0.1697, 0.837, 0.6317], ["Si", 0.0032, 0.0015, 0.6322], ["Si", 0.1676, 0.3331, 0.6318], ["Si", 0.3354, 0.6712, 0.6321], ["Si", 0.338, 0.1709, 0.632], ["Si", 0.5051, 0.502, 0.6321], ["Si", 0.6693, 0.8359, 0.6299], ["Si", 0.5043, 0.0047, 0.6306], ["Si", 0.6723, 0.3366, 0.6309], ["Si", 0.8358, 0.6685, 0.6296], ["Si", 0.8405, 0.1706, 0.631], ["C", 0.17, 0.6709, 0.6163], ["C", 0.3361, 0.0031, 0.6168], ["C", 0.1696, 0.1678, 0.6169], ["C", 0.3363, 0.5022, 0.6184], ["C", 0.5021, 0.8363, 0.6163], ["C", 0.5046, 0.3361, 0.6168], ["C", 0.6685, 0.6679, 0.6159], ["C", 0.8376, 0.0029, 0.6166], ["C", 0.6722, 0.1701, 0.6168], ["C", 0.8354, 0.502, 0.6154], ["C", 0.003, 0.8357, 0.6168], ["C", 0.004, 0.3363, 0.616], ["Si", 0.1675, 0.6678, 0.5729], ["Si", 0.3335, 0.0005, 0.5731], ["Si", 0.1671, 0.1666, 0.5733], ["Si", 0.3339, 0.5003, 0.5737], ["Si", 0.5, 0.8337, 0.5729], ["Si", 0.5007, 0.3338, 0.5731], ["Si", 0.6666, 0.6664, 0.5727], ["Si", 0.8343, 0.0007, 0.573], ["Si", 0.6676, 0.1672, 0.5729], ["Si", 0.8331, 0.5001, 0.5724], ["Si", 0.0007, 0.834, 0.573], ["Si", 0.0007, 0.3335, 0.5727], ["C", 0.1667, 0.5, 0.5583], ["C", 0.3333, 0.8333, 0.5583], ["C", 0.1667, 1.0, 0.5583], ["C", 0.3333, 0.3333, 0.5583], ["C", 0.5, 0.6667, 0.5583], ["C", 0.5, 0.1667, 0.5583], ["C", 0.6667, 0.5, 0.5583], ["C", 0.8333, 0.8333, 0.5583], ["C", 0.6667, 1.0, 0.5583], ["C", 0.8333, 0.3333, 0.5583], ["C", 0.0, 0.6667, 0.5583], ["C", 0.0, 0.1667, 0.5583], ["Si", 0.1667, 0.5, 0.5147], ["Si", 0.3333, 0.8333, 0.5147], ["Si", 0.1667, 1.0, 0.5147], ["Si", 0.3333, 0.3333, 0.5147], ["Si", 0.5, 0.6667, 0.5147], ["Si", 0.5, 0.1667, 0.5147], ["Si", 0.6667, 0.5, 0.5147], ["Si", 0.8333, 0.8333, 0.5147], ["Si", 0.6667, 1.0, 0.5147], ["Si", 0.8333, 0.3333, 0.5147], ["Si", 0.0, 0.6667, 0.5147], ["Si", 0.0, 0.1667, 0.5147], ["C", 0.1667, 0.6667, 0.5002], ["C", 0.3333, 0.0, 0.5002], ["C", 0.1667, 0.1667, 0.5002], ["C", 0.3333, 0.5, 0.5002], ["C", 0.5, 0.8333, 0.5002], ["C", 0.5, 0.3333, 0.5002], ["C", 0.6667, 0.6667, 0.5002], ["C", 0.8333, 0.0, 0.5002], ["C", 0.6667, 0.1667, 0.5002], ["C", 0.8333, 0.5, 0.5002], ["C", 0.0, 0.8333, 0.5002], ["C", 0.0, 0.3333, 0.5002], ["Si", 0.1667, 0.6667, 0.4568], ["Si", 0.3333, 0.0, 0.4568], ["Si", 0.1667, 0.1667, 0.4568], ["Si", 0.3333, 0.5, 0.4568], ["Si", 0.5, 0.8333, 0.4568], ["Si", 0.5, 0.3333, 0.4568], ["Si", 0.6667, 0.6667, 0.4568], ["Si", 0.8333, 0.0, 0.4568], ["Si", 0.6667, 0.1667, 0.4568], ["Si", 0.8333, 0.5, 0.4568], ["Si", 0.0, 0.8333, 0.4568], ["Si", 0.0, 0.3333, 0.4568], ["C", 1.0, 0.5, 0.4424], ["C", 0.1667, 0.8333, 0.4424], ["C", 0.0, 0.0, 0.4424], ["C", 0.1667, 0.3333, 0.4424], ["C", 0.3333, 0.6667, 0.4424], ["C", 0.3333, 0.1667, 0.4424], ["C", 0.5, 0.5, 0.4424], ["C", 0.6667, 0.8333, 0.4424], ["C", 0.5, 1.0, 0.4424], ["C", 0.6667, 0.3333, 0.4424], ["C", 0.8333, 0.6667, 0.4424], ["C", 0.8333, 0.1667, 0.4424], ["Si", 1.0, 0.5, 0.3988], ["Si", 0.1667, 0.8333, 0.3988], ["Si", 0.0, 0.0, 0.3988], ["Si", 0.1667, 0.3333, 0.3988], ["Si", 0.3333, 0.6667, 0.3988], ["Si", 0.3333, 0.1667, 0.3988], ["Si", 0.5, 0.5, 0.3988], ["Si", 0.6667, 0.8333, 0.3988], ["Si", 0.5, 1.0, 0.3988], ["Si", 0.6667, 0.3333, 0.3988], ["Si", 0.8333, 0.6667, 0.3988], ["Si", 0.8333, 0.1667, 0.3988], ["C", 0.1667, 0.6667, 0.3843], ["C", 0.3333, 0.0, 0.3843], ["C", 0.1667, 0.1667, 0.3843], ["C", 0.3333, 0.5, 0.3843], ["C", 0.5, 0.8333, 0.3843], ["C", 0.5, 0.3333, 0.3843], ["C", 0.6667, 0.6667, 0.3843], ["C", 0.8333, 0.0, 0.3843], ["C", 0.6667, 0.1667, 0.3843], ["C", 0.8333, 0.5, 0.3843], ["C", 0.0, 0.8333, 0.3843], ["C", 0.0, 0.3333, 0.3843], ["H", 0.1667, 0.6667, 0.3597], ["H", 0.3333, 0.0, 0.3597], ["H", 0.1667, 0.1667, 0.3597], ["H", 0.3333, 0.5, 0.3597], ["H", 0.5, 0.8333, 0.3597], ["H", 0.5, 0.3333, 0.3597], ["H", 0.6667, 0.6667, 0.3597], ["H", 0.8333, 0.0, 0.3597], ["H", 0.6667, 0.1667, 0.3597], ["H", 0.8333, 0.5, 0.3597], ["H", 0.0, 0.8333, 0.3597], ["H", 0.0, 0.3333, 0.3597], ["Si", 0.0013, 0.5022, 0.9999], ["Si", 0.1675, 0.8363, 0.0004], ["Si", 0.9987, 0.0009, 0.0007], ["Si", 0.1685, 0.3348, 0.0012], ["Si", 0.3339, 0.6686, 0.9967], ["Si", 0.3355, 0.1676, 0.0006], ["Si", 0.4988, 0.4963, 0.9982], ["Si", 0.6684, 0.8338, 0.0002], ["Si", 0.5006, 0.0022, 0.9998], ["Si", 0.6674, 0.3359, 0.9989], ["Si", 0.8354, 0.6688, 0.9994], ["Si", 0.833, 0.1666, 0.0014], ["C", 0.1686, 0.6687, 0.0135], ["C", 0.3337, 0.0009, 0.0149], ["C", 0.1673, 0.1671, 0.0144], ["C", 0.3357, 0.5031, 0.0132], ["C", 0.5002, 0.8335, 0.013], ["C", 0.5009, 0.3339, 0.0145], ["C", 0.6662, 0.6645, 0.0133], ["C", 0.8329, 0.0002, 0.0154], ["C", 0.6668, 0.169, 0.0141], ["C", 0.8348, 0.5022, 0.0138], ["C", 0.9999, 0.8341, 0.0145], ["C", 0.0015, 0.3356, 0.0146], ["Si", 0.1675, 0.667, 0.0574], ["Si", 0.3334, 0.0001, 0.058], ["Si", 0.1668, 0.1666, 0.058], ["Si", 0.3343, 0.5012, 0.0573], ["Si", 0.4996, 0.8329, 0.0572], ["Si", 0.5003, 0.3336, 0.0578], ["Si", 0.6663, 0.6657, 0.0574], ["Si", 0.8331, 0.9998, 0.0583], ["Si", 0.6663, 0.1672, 0.0577], ["Si", 0.8335, 0.5005, 0.0576], ["Si", 0.9997, 0.8332, 0.058], ["Si", 0.0004, 0.334, 0.0581], ["C", 0.1667, 0.5, 0.0723], ["C", 0.3333, 0.8333, 0.0723], ["C", 0.1667, 1.0, 0.0723], ["C", 0.3333, 0.3333, 0.0723], ["C", 0.5, 0.6667, 0.0723], ["C", 0.5, 0.1667, 0.0723], ["C", 0.6667, 0.5, 0.0723], ["C", 0.8333, 0.8333, 0.0723], ["C", 0.6667, 1.0, 0.0723], ["C", 0.8333, 0.3333, 0.0723], ["C", 0.0, 0.6667, 0.0723], ["C", 0.0, 0.1667, 0.0723], ["Si", 0.1667, 0.5, 0.1159], ["Si", 0.3333, 0.8333, 0.1159], ["Si", 0.1667, 1.0, 0.1159], ["Si", 0.3333, 0.3333, 0.1159], ["Si", 0.5, 0.6667, 0.1159], ["Si", 0.5, 0.1667, 0.1159], ["Si", 0.6667, 0.5, 0.1159], ["Si", 0.8333, 0.8333, 0.1159], ["Si", 0.6667, 1.0, 0.1159], ["Si", 0.8333, 0.3333, 0.1159], ["Si", 0.0, 0.6667, 0.1159], ["Si", 0.0, 0.1667, 0.1159], ["C", 0.1667, 0.6667, 0.1304], ["C", 0.3333, 0.0, 0.1304], ["C", 0.1667, 0.1667, 0.1304], ["C", 0.3333, 0.5, 0.1304], ["C", 0.5, 0.8333, 0.1304], ["C", 0.5, 0.3333, 0.1304], ["C", 0.6667, 0.6667, 0.1304], ["C", 0.8333, 0.0, 0.1304], ["C", 0.6667, 0.1667, 0.1304], ["C", 0.8333, 0.5, 0.1304], ["C", 0.0, 0.8333, 0.1304], ["C", 0.0, 0.3333, 0.1304], ["Si", 0.1667, 0.6667, 0.1738], ["Si", 0.3333, 0.0, 0.1738], ["Si", 0.1667, 0.1667, 0.1738], ["Si", 0.3333, 0.5, 0.1738], ["Si", 0.5, 0.8333, 0.1738], ["Si", 0.5, 0.3333, 0.1738], ["Si", 0.6667, 0.6667, 0.1738], ["Si", 0.8333, 0.0, 0.1738], ["Si", 0.6667, 0.1667, 0.1738], ["Si", 0.8333, 0.5, 0.1738], ["Si", 0.0, 0.8333, 0.1738], ["Si", 0.0, 0.3333, 0.1738], ["C", 1.0, 0.5, 0.1882], ["C", 0.1667, 0.8333, 0.1882], ["C", 0.0, 0.0, 0.1882], ["C", 0.1667, 0.3333, 0.1882], ["C", 0.3333, 0.6667, 0.1882], ["C", 0.3333, 0.1667, 0.1882], ["C", 0.5, 0.5, 0.1882], ["C", 0.6667, 0.8333, 0.1882], ["C", 0.5, 1.0, 0.1882], ["C", 0.6667, 0.3333, 0.1882], ["C", 0.8333, 0.6667, 0.1882], ["C", 0.8333, 0.1667, 0.1882], ["Si", 1.0, 0.5, 0.2318], ["Si", 0.1667, 0.8333, 0.2318], ["Si", 0.0, 0.0, 0.2318], ["Si", 0.1667, 0.3333, 0.2318], ["Si", 0.3333, 0.6667, 0.2318], ["Si", 0.3333, 0.1667, 0.2318], ["Si", 0.5, 0.5, 0.2318], ["Si", 0.6667, 0.8333, 0.2318], ["Si", 0.5, 1.0, 0.2318], ["Si", 0.6667, 0.3333, 0.2318], ["Si", 0.8333, 0.6667, 0.2318], ["Si", 0.8333, 0.1667, 0.2318], ["C", 0.1667, 0.6667, 0.2463], ["C", 0.3333, 0.0, 0.2463], ["C", 0.1667, 0.1667, 0.2463], ["C", 0.3333, 0.5, 0.2463], ["C", 0.5, 0.8333, 0.2463], ["C", 0.5, 0.3333, 0.2463], ["C", 0.6667, 0.6667, 0.2463], ["C", 0.8333, 0.0, 0.2463], ["C", 0.6667, 0.1667, 0.2463], ["C", 0.8333, 0.5, 0.2463], ["C", 0.0, 0.8333, 0.2463], ["C", 0.0, 0.3333, 0.2463], ["H", 0.1667, 0.6667, 0.2709], ["H", 0.3333, 0.0, 0.2709], ["H", 0.1667, 0.1667, 0.2709], ["H", 0.3333, 0.5, 0.2709], ["H", 0.5, 0.8333, 0.2709], ["H", 0.5, 0.3333, 0.2709], ["H", 0.6667, 0.6667, 0.2709], ["H", 0.8333, 0.0, 0.2709], ["H", 0.6667, 0.1667, 0.2709], ["H", 0.8333, 0.5, 0.2709], ["H", 0.0, 0.8333, 0.2709], ["H", 0.0, 0.3333, 0.2709], ["O", 0.6511, 0.5527, 0.7815], ["O", 0.5417, 0.0247, 0.8402], ["Zr", 0.6782, 0.0457, 0.8822], ["Zr", 0.8024, 0.5379, 0.8192], ["O", 0.2786, 0.9633, 0.7224], ["Zr", 0.1926, 0.1656, 0.8067], ["O", 0.1682, 0.3315, 0.963], ["O", 0.0921, 0.2235, 0.908], ["O", 0.8535, 0.8141, 0.7233], ["O", 0.429, 0.6487, 0.7871], ["O", 0.8957, 0.7349, 0.8058], ["O", 0.4967, 0.9935, 0.7731], ["O", 0.69, 0.5907, 0.8537], ["O", 0.8511, 0.1749, 0.6691], ["Zr", 0.6897, 0.1402, 0.7026], ["O", 0.0032, 0.5021, 0.9616], ["O", 0.6707, 0.8272, 0.6672], ["O", 0.5224, 0.5036, 0.6703], ["O", 0.8504, 0.3661, 0.7213], ["O", 0.7755, 0.2082, 0.792], ["Zr", 0.8774, 0.6937, 0.76], ["Ta", 0.837, 0.8667, 0.9338], ["O", 0.0815, 0.4991, 0.9061], ["Zr", 0.8498, 0.0633, 0.8112], ["Zr", 0.0246, 0.6728, 0.9286], ["O", 0.5925, 0.3362, 0.8257], ["O", 0.72, 0.8979, 0.849], ["O", 0.543, 0.6582, 0.7349], ["Zr", 0.2661, 0.5884, 0.8198], ["O", 0.1341, 0.396, 0.847], ["Zr", 0.6623, 0.4855, 0.9294], ["O", 0.8423, 0.6759, 0.9603], ["O", 0.1045, 0.3661, 0.7299], ["O", 0.4859, 0.0348, 0.8963], ["O", 0.8336, 0.6617, 0.6679], ["Zr", 0.267, 0.8921, 0.7693], ["Zr", 0.5672, 0.1489, 0.8042], ["O", 0.0, 0.6765, 0.7201], ["O", 0.8724, 0.5053, 0.7766], ["O", 0.8196, 0.9869, 0.9056], ["Zr", 0.4953, 0.3171, 0.7016], ["O", 0.5035, 0.3706, 0.8982], ["Zr", 0.9571, 0.3489, 0.7631], ["Ta", 0.976, 0.375, 0.8676], ["O", 0.5664, 0.9268, 0.7164], ["O", 0.9293, 0.4951, 0.8471], ["Zr", 0.4687, 0.3951, 0.8515], ["O", 0.0296, 0.1944, 0.7864], ["Zr", 0.0942, 0.0367, 0.8783], ["O", 0.8393, 0.1833, 0.8499], ["O", 0.2633, 0.1113, 0.9084], ["O", 0.3337, 0.0906, 0.7952], ["Zr", 0.6762, 0.6919, 0.6973], ["Zr", 0.3259, 0.8809, 0.8584], ["Zr", 0.2981, 0.302, 0.9285], ["O", 0.687, 0.8355, 0.9628], ["Zr", 0.3228, 0.6521, 0.9114], ["O", 0.0062, 0.0003, 0.6699], ["Ta", 0.8685, 0.5172, 0.6967], ["O", 0.4033, 0.3581, 0.7385], ["O", 0.1656, 0.8414, 0.9625], ["O", 0.4899, 0.0059, 0.9625], ["O", 0.0739, 0.8789, 0.7614], ["O", 0.525, 0.8074, 0.8928], ["O", 0.1758, 0.8464, 0.6698], ["O", 0.6994, 0.5172, 0.717], ["O", 0.8299, 0.2493, 0.9025], ["O", 0.3296, 0.6684, 0.9588], ["O", 0.3358, 0.1667, 0.9627], ["Ta", 0.4711, 0.5047, 0.7679], ["O", 0.5106, 0.0144, 0.6685], ["O", 0.0135, 0.0458, 0.8349], ["O", 0.2332, 0.8027, 0.9091], ["O", 0.5617, 0.2013, 0.7229], ["O", 0.8458, 0.5403, 0.9082], ["O", 0.1508, 0.3175, 0.669], ["O", 0.3429, 0.4852, 0.9068], ["O", 0.2748, 0.2143, 0.8514], ["O", 0.6696, 0.3524, 0.9615], ["O", 0.6841, 0.3411, 0.6695], ["O", 0.7199, 0.9096, 0.7833], ["Zr", 0.5407, 0.835, 0.7585], ["Zr", 0.3532, 0.8441, 0.699], ["O", 0.8506, 0.1325, 0.7277], ["O", 0.1691, 0.9218, 0.858], ["O", 0.3538, 0.3811, 0.8029], ["O", 0.6874, 0.6894, 0.9103], ["Zr", 0.3465, 0.002, 0.9327], ["Ta", 0.6275, 0.722, 0.8692], ["Ta", 0.0299, 0.2089, 0.7039], ["O", 0.9838, 0.9915, 0.9631], ["O", 0.8416, 0.1707, 0.9641], ["O", 0.1132, 0.4904, 0.7892], ["O", 0.9891, 0.8531, 0.9102], ["Zr", 0.989, 0.308, 0.9356], ["O", 0.271, 0.6752, 0.8636], ["O", 0.9931, 0.5085, 0.6665], ["O", 0.3333, 0.6891, 0.6693], ["Zr", 0.0769, 0.9175, 0.7071], ["O", 0.4537, 0.5858, 0.8489], ["O", 0.3174, 0.7592, 0.7431], ["O", 0.3533, 0.1863, 0.6694], ["O", 0.1144, 0.1125, 0.7223], ["O", 0.2771, 0.7906, 0.8121], ["O", 0.4929, 0.4768, 0.9602]]}, "structure_after_r2scan": {"lattice_angstrom": [[9.228, 5.328, 0.0], [-9.228, 5.328, 0.0], [0.0, 0.0, 43.457]], "sites_fractional": [["Si", 0.0011, 0.5017, 0.629], ["Si", 0.1672, 0.8349, 0.6314], ["Si", 0.0012, 0.9997, 0.6318], ["Si", 0.1652, 0.3312, 0.6317], ["Si", 0.3336, 0.6696, 0.6318], ["Si", 0.3355, 0.1687, 0.6314], ["Si", 0.5024, 0.4999, 0.6317], ["Si", 0.6677, 0.834, 0.6298], ["Si", 0.5018, 0.002, 0.6304], ["Si", 0.6695, 0.3343, 0.6305], ["Si", 0.8338, 0.6666, 0.6296], ["Si", 0.8379, 0.1684, 0.6307], ["C", 0.1679, 0.6688, 0.6163], ["C", 0.3342, 0.0011, 0.6167], ["C", 0.1678, 0.1665, 0.6168], ["C", 0.3341, 0.5006, 0.6184], ["C", 0.5008, 0.8346, 0.6163], ["C", 0.5024, 0.3343, 0.6166], ["C", 0.6669, 0.6663, 0.6159], ["C", 0.8357, 0.0013, 0.6165], ["C", 0.6698, 0.1679, 0.6167], ["C", 0.8335, 0.5003, 0.6154], ["C", 0.0008, 0.8338, 0.6167], ["C", 0.0019, 0.3348, 0.6161], ["Si", 0.1671, 0.6674, 0.5729], ["Si", 0.3331, 0.0, 0.5731], ["Si", 0.1668, 0.1664, 0.5732], ["Si", 0.3334, 0.5, 0.5736], ["Si", 0.4998, 0.8334, 0.5729], ["Si", 0.5004, 0.3336, 0.573], ["Si", 0.6664, 0.6661, 0.5727], ["Si", 0.834, 0.0003, 0.5729], ["Si", 0.6672, 0.1668, 0.5729], ["Si", 0.8329, 0.4999, 0.5723], ["Si", 0.0003, 0.8336, 0.573], ["Si", 0.0003, 0.3333, 0.5727], ["C", 0.1667, 0.5, 0.5583], ["C", 0.3333, 0.8333, 0.5583], ["C", 0.1667, 1.0, 0.5583], ["C", 0.3333, 0.3333, 0.5583], ["C", 0.5, 0.6667, 0.5583], ["C", 0.5, 0.1667, 0.5583], ["C", 0.6667, 0.5, 0.5583], ["C", 0.8333, 0.8333, 0.5583], ["C", 0.6667, 1.0, 0.5583], ["C", 0.8333, 0.3333, 0.5583], ["C", 0.0, 0.6667, 0.5583], ["C", 0.0, 0.1667, 0.5583], ["Si", 0.1667, 0.5, 0.5147], ["Si", 0.3333, 0.8333, 0.5147], ["Si", 0.1667, 1.0, 0.5147], ["Si", 0.3333, 0.3333, 0.5147], ["Si", 0.5, 0.6667, 0.5147], ["Si", 0.5, 0.1667, 0.5147], ["Si", 0.6667, 0.5, 0.5147], ["Si", 0.8333, 0.8333, 0.5147], ["Si", 0.6667, 1.0, 0.5147], ["Si", 0.8333, 0.3333, 0.5147], ["Si", 0.0, 0.6667, 0.5147], ["Si", 0.0, 0.1667, 0.5147], ["C", 0.1667, 0.6667, 0.5002], ["C", 0.3333, 0.0, 0.5002], ["C", 0.1667, 0.1667, 0.5002], ["C", 0.3333, 0.5, 0.5002], ["C", 0.5, 0.8333, 0.5002], ["C", 0.5, 0.3333, 0.5002], ["C", 0.6667, 0.6667, 0.5002], ["C", 0.8333, 0.0, 0.5002], ["C", 0.6667, 0.1667, 0.5002], ["C", 0.8333, 0.5, 0.5002], ["C", 0.0, 0.8333, 0.5002], ["C", 0.0, 0.3333, 0.5002], ["Si", 0.1667, 0.6667, 0.4568], ["Si", 0.3333, 0.0, 0.4568], ["Si", 0.1667, 0.1667, 0.4568], ["Si", 0.3333, 0.5, 0.4568], ["Si", 0.5, 0.8333, 0.4568], ["Si", 0.5, 0.3333, 0.4568], ["Si", 0.6667, 0.6667, 0.4568], ["Si", 0.8333, 0.0, 0.4568], ["Si", 0.6667, 0.1667, 0.4568], ["Si", 0.8333, 0.5, 0.4568], ["Si", 0.0, 0.8333, 0.4568], ["Si", 0.0, 0.3333, 0.4568], ["C", 1.0, 0.5, 0.4424], ["C", 0.1667, 0.8333, 0.4424], ["C", 0.0, 0.0, 0.4424], ["C", 0.1667, 0.3333, 0.4424], ["C", 0.3333, 0.6667, 0.4424], ["C", 0.3333, 0.1667, 0.4424], ["C", 0.5, 0.5, 0.4424], ["C", 0.6667, 0.8333, 0.4424], ["C", 0.5, 1.0, 0.4424], ["C", 0.6667, 0.3333, 0.4424], ["C", 0.8333, 0.6667, 0.4424], ["C", 0.8333, 0.1667, 0.4424], ["Si", 1.0, 0.5, 0.3988], ["Si", 0.1667, 0.8333, 0.3988], ["Si", 0.0, 0.0, 0.3988], ["Si", 0.1667, 0.3333, 0.3988], ["Si", 0.3333, 0.6667, 0.3988], ["Si", 0.3333, 0.1667, 0.3988], ["Si", 0.5, 0.5, 0.3988], ["Si", 0.6667, 0.8333, 0.3988], ["Si", 0.5, 1.0, 0.3988], ["Si", 0.6667, 0.3333, 0.3988], ["Si", 0.8333, 0.6667, 0.3988], ["Si", 0.8333, 0.1667, 0.3988], ["C", 0.1667, 0.6667, 0.3843], ["C", 0.3333, 0.0, 0.3843], ["C", 0.1667, 0.1667, 0.3843], ["C", 0.3333, 0.5, 0.3843], ["C", 0.5, 0.8333, 0.3843], ["C", 0.5, 0.3333, 0.3843], ["C", 0.6667, 0.6667, 0.3843], ["C", 0.8333, 0.0, 0.3843], ["C", 0.6667, 0.1667, 0.3843], ["C", 0.8333, 0.5, 0.3843], ["C", 0.0, 0.8333, 0.3843], ["C", 0.0, 0.3333, 0.3843], ["H", 0.1667, 0.6667, 0.3597], ["H", 0.3333, 0.0, 0.3597], ["H", 0.1667, 0.1667, 0.3597], ["H", 0.3333, 0.5, 0.3597], ["H", 0.5, 0.8333, 0.3597], ["H", 0.5, 0.3333, 0.3597], ["H", 0.6667, 0.6667, 0.3597], ["H", 0.8333, 0.0, 0.3597], ["H", 0.6667, 0.1667, 0.3597], ["H", 0.8333, 0.5, 0.3597], ["H", 0.0, 0.8333, 0.3597], ["H", 0.0, 0.3333, 0.3597], ["Si", 0.9987, 0.4994, 0.9999], ["Si", 0.1646, 0.8332, 0.0005], ["Si", 0.9958, 0.9981, 0.0006], ["Si", 0.1657, 0.332, 0.001], ["Si", 0.3311, 0.6659, 0.9968], ["Si", 0.3328, 0.1649, 0.0006], ["Si", 0.4958, 0.4936, 0.9984], ["Si", 0.6655, 0.8316, 0.0003], ["Si", 0.4981, 0.9998, 0.9997], ["Si", 0.6647, 0.3331, 0.9991], ["Si", 0.8321, 0.666, 0.9996], ["Si", 0.8302, 0.1641, 0.0013], ["C", 0.1662, 0.6662, 0.0135], ["C", 0.3313, 0.9984, 0.0148], ["C", 0.1648, 0.1646, 0.0143], ["C", 0.3329, 0.5005, 0.0131], ["C", 0.4979, 0.8315, 0.0129], ["C", 0.4984, 0.3314, 0.0146], ["C", 0.6635, 0.6625, 0.0134], ["C", 0.8306, 0.9982, 0.0153], ["C", 0.6646, 0.1666, 0.0141], ["C", 0.8325, 0.4999, 0.0138], ["C", 0.9975, 0.832, 0.0144], ["C", 0.9991, 0.3332, 0.0145], ["Si", 0.167, 0.6665, 0.0574], ["Si", 0.333, 0.9997, 0.058], ["Si", 0.1663, 0.1661, 0.0579], ["Si", 0.3337, 0.5007, 0.0572], ["Si", 0.4992, 0.8326, 0.0572], ["Si", 0.4998, 0.333, 0.0578], ["Si", 0.6658, 0.6653, 0.0574], ["Si", 0.8327, 0.9995, 0.0582], ["Si", 0.6659, 0.1667, 0.0577], ["Si", 0.8331, 0.5001, 0.0576], ["Si", 0.9993, 0.8328, 0.0579], ["Si", 0.0, 0.3336, 0.058], ["C", 0.1667, 0.5, 0.0723], ["C", 0.3333, 0.8333, 0.0723], ["C", 0.1667, 1.0, 0.0723], ["C", 0.3333, 0.3333, 0.0723], ["C", 0.5, 0.6667, 0.0723], ["C", 0.5, 0.1667, 0.0723], ["C", 0.6667, 0.5, 0.0723], ["C", 0.8333, 0.8333, 0.0723], ["C", 0.6667, 1.0, 0.0723], ["C", 0.8333, 0.3333, 0.0723], ["C", 0.0, 0.6667, 0.0723], ["C", 0.0, 0.1667, 0.0723], ["Si", 0.1667, 0.5, 0.1159], ["Si", 0.3333, 0.8333, 0.1159], ["Si", 0.1667, 1.0, 0.1159], ["Si", 0.3333, 0.3333, 0.1159], ["Si", 0.5, 0.6667, 0.1159], ["Si", 0.5, 0.1667, 0.1159], ["Si", 0.6667, 0.5, 0.1159], ["Si", 0.8333, 0.8333, 0.1159], ["Si", 0.6667, 1.0, 0.1159], ["Si", 0.8333, 0.3333, 0.1159], ["Si", 0.0, 0.6667, 0.1159], ["Si", 0.0, 0.1667, 0.1159], ["C", 0.1667, 0.6667, 0.1304], ["C", 0.3333, 0.0, 0.1304], ["C", 0.1667, 0.1667, 0.1304], ["C", 0.3333, 0.5, 0.1304], ["C", 0.5, 0.8333, 0.1304], ["C", 0.5, 0.3333, 0.1304], ["C", 0.6667, 0.6667, 0.1304], ["C", 0.8333, 0.0, 0.1304], ["C", 0.6667, 0.1667, 0.1304], ["C", 0.8333, 0.5, 0.1304], ["C", 0.0, 0.8333, 0.1304], ["C", 0.0, 0.3333, 0.1304], ["Si", 0.1667, 0.6667, 0.1738], ["Si", 0.3333, 0.0, 0.1738], ["Si", 0.1667, 0.1667, 0.1738], ["Si", 0.3333, 0.5, 0.1738], ["Si", 0.5, 0.8333, 0.1738], ["Si", 0.5, 0.3333, 0.1738], ["Si", 0.6667, 0.6667, 0.1738], ["Si", 0.8333, 0.0, 0.1738], ["Si", 0.6667, 0.1667, 0.1738], ["Si", 0.8333, 0.5, 0.1738], ["Si", 0.0, 0.8333, 0.1738], ["Si", 0.0, 0.3333, 0.1738], ["C", 1.0, 0.5, 0.1882], ["C", 0.1667, 0.8333, 0.1882], ["C", 0.0, 0.0, 0.1882], ["C", 0.1667, 0.3333, 0.1882], ["C", 0.3333, 0.6667, 0.1882], ["C", 0.3333, 0.1667, 0.1882], ["C", 0.5, 0.5, 0.1882], ["C", 0.6667, 0.8333, 0.1882], ["C", 0.5, 1.0, 0.1882], ["C", 0.6667, 0.3333, 0.1882], ["C", 0.8333, 0.6667, 0.1882], ["C", 0.8333, 0.1667, 0.1882], ["Si", 1.0, 0.5, 0.2318], ["Si", 0.1667, 0.8333, 0.2318], ["Si", 0.0, 0.0, 0.2318], ["Si", 0.1667, 0.3333, 0.2318], ["Si", 0.3333, 0.6667, 0.2318], ["Si", 0.3333, 0.1667, 0.2318], ["Si", 0.5, 0.5, 0.2318], ["Si", 0.6667, 0.8333, 0.2318], ["Si", 0.5, 1.0, 0.2318], ["Si", 0.6667, 0.3333, 0.2318], ["Si", 0.8333, 0.6667, 0.2318], ["Si", 0.8333, 0.1667, 0.2318], ["C", 0.1667, 0.6667, 0.2463], ["C", 0.3333, 0.0, 0.2463], ["C", 0.1667, 0.1667, 0.2463], ["C", 0.3333, 0.5, 0.2463], ["C", 0.5, 0.8333, 0.2463], ["C", 0.5, 0.3333, 0.2463], ["C", 0.6667, 0.6667, 0.2463], ["C", 0.8333, 0.0, 0.2463], ["C", 0.6667, 0.1667, 0.2463], ["C", 0.8333, 0.5, 0.2463], ["C", 0.0, 0.8333, 0.2463], ["C", 0.0, 0.3333, 0.2463], ["H", 0.1667, 0.6667, 0.2709], ["H", 0.3333, 0.0, 0.2709], ["H", 0.1667, 0.1667, 0.2709], ["H", 0.3333, 0.5, 0.2709], ["H", 0.5, 0.8333, 0.2709], ["H", 0.5, 0.3333, 0.2709], ["H", 0.6667, 0.6667, 0.2709], ["H", 0.8333, 0.0, 0.2709], ["H", 0.6667, 0.1667, 0.2709], ["H", 0.8333, 0.5, 0.2709], ["H", 0.0, 0.8333, 0.2709], ["H", 0.0, 0.3333, 0.2709], ["O", 0.6362, 0.5358, 0.7811], ["O", 0.5291, 0.0161, 0.84], ["Zr", 0.6674, 0.0354, 0.8821], ["Zr", 0.7892, 0.5278, 0.8191], ["O", 0.2668, 0.9558, 0.7227], ["Zr", 0.181, 0.157, 0.807], ["O", 0.1629, 0.3263, 0.9628], ["O", 0.086, 0.2133, 0.9083], ["O", 0.845, 0.8066, 0.7228], ["O", 0.4167, 0.6388, 0.787], ["O", 0.8757, 0.7232, 0.8052], ["O", 0.4844, 0.9841, 0.7732], ["O", 0.6808, 0.5806, 0.8544], ["O", 0.8459, 0.1714, 0.669], ["Zr", 0.6825, 0.133, 0.7023], ["O", 0.9989, 0.4976, 0.9615], ["O", 0.6679, 0.8248, 0.6671], ["O", 0.5175, 0.4995, 0.6699], ["O", 0.8397, 0.358, 0.7212], ["O", 0.7632, 0.1975, 0.7914], ["Zr", 0.8638, 0.6823, 0.7596], ["Ta", 0.8301, 0.8583, 0.9343], ["O", 0.0723, 0.4892, 0.9055], ["Zr", 0.8373, 0.053, 0.8112], ["Zr", 0.0166, 0.6666, 0.9286], ["O", 0.5811, 0.3264, 0.8263], ["O", 0.7068, 0.8874, 0.8484], ["O", 0.5357, 0.6513, 0.7351], ["Zr", 0.2541, 0.5787, 0.8196], ["O", 0.1204, 0.3851, 0.8468], ["Zr", 0.6543, 0.478, 0.93], ["O", 0.8358, 0.6709, 0.9603], ["O", 0.094, 0.3602, 0.7294], ["O", 0.4773, 0.024, 0.8964], ["O", 0.8289, 0.6578, 0.6679], ["Zr", 0.2549, 0.8845, 0.769], ["Zr", 0.5561, 0.1401, 0.8041], ["O", 0.9906, 0.6679, 0.7201], ["O", 0.8623, 0.4966, 0.7766], ["O", 0.8142, 0.9735, 0.9043], ["Zr", 0.4876, 0.3112, 0.7011], ["O", 0.4937, 0.3605, 0.899], ["Zr", 0.9453, 0.3398, 0.7628], ["Ta", 0.9633, 0.3655, 0.8675], ["O", 0.5584, 0.9202, 0.7167], ["O", 0.9194, 0.4871, 0.8467], ["Zr", 0.4585, 0.3854, 0.8523], ["O", 0.0175, 0.1823, 0.7864], ["Zr", 0.0845, 0.029, 0.8787], ["O", 0.8239, 0.1748, 0.8493], ["O", 0.2558, 0.101, 0.9084], ["O", 0.3204, 0.081, 0.7951], ["Zr", 0.667, 0.6864, 0.697], ["Zr", 0.3131, 0.8709, 0.8581], ["Zr", 0.291, 0.2919, 0.9287], ["O", 0.6811, 0.8312, 0.9628], ["Zr", 0.3158, 0.6443, 0.9116], ["O", 0.0012, 0.9966, 0.6696], ["Ta", 0.8606, 0.5102, 0.6962], ["O", 0.3927, 0.3512, 0.7375], ["O", 0.1615, 0.836, 0.9624], ["O", 0.4858, 0.0018, 0.9624], ["O", 0.0598, 0.8657, 0.7618], ["O", 0.5178, 0.7978, 0.8933], ["O", 0.1704, 0.8417, 0.6696], ["O", 0.6913, 0.5108, 0.7166], ["O", 0.8244, 0.2368, 0.9025], ["O", 0.3253, 0.6645, 0.9588], ["O", 0.3315, 0.1613, 0.9626], ["Ta", 0.4584, 0.4943, 0.7676], ["O", 0.5059, 0.0089, 0.6684], ["O", 0.0024, 0.0384, 0.8354], ["O", 0.224, 0.7929, 0.9088], ["O", 0.5508, 0.1914, 0.7219], ["O", 0.838, 0.5304, 0.9087], ["O", 0.1467, 0.3135, 0.669], ["O", 0.334, 0.4764, 0.9073], ["O", 0.2642, 0.2061, 0.8518], ["O", 0.6657, 0.347, 0.9617], ["O", 0.6785, 0.3375, 0.6693], ["O", 0.7084, 0.9007, 0.7829], ["Zr", 0.5277, 0.8254, 0.7585], ["Zr", 0.3452, 0.8396, 0.6985], ["O", 0.8435, 0.1252, 0.7272], ["O", 0.1579, 0.9137, 0.8577], ["O", 0.3427, 0.372, 0.8029], ["O", 0.6801, 0.6803, 0.9107], ["Zr", 0.3392, 0.9933, 0.9331], ["Ta", 0.6193, 0.7133, 0.8696], ["Ta", 0.0231, 0.203, 0.7033], ["O", 0.9787, 0.9868, 0.9629], ["O", 0.8369, 0.1664, 0.9639], ["O", 0.1015, 0.4787, 0.7893], ["O", 0.982, 0.8431, 0.9106], ["Zr", 0.9846, 0.3029, 0.9358], ["O", 0.2644, 0.667, 0.8634], ["O", 0.9885, 0.5047, 0.6666], ["O", 0.3319, 0.6881, 0.6691], ["Zr", 0.0665, 0.9105, 0.7067], ["O", 0.4451, 0.5759, 0.8496], ["O", 0.3069, 0.7523, 0.7426], ["O", 0.3481, 0.1813, 0.669], ["O", 0.1055, 0.1051, 0.7222], ["O", 0.264, 0.7801, 0.8119], ["O", 0.4893, 0.473, 0.9604]]}, "definitions": "The barrier for holes is the channel's valence edge less the insulator's, and that for electrons is the insulator's conduction edge less the channel's. By our own rule, the glass's valence edge passes over one filled level for every 20 anions, which in oxides usually puts it 0.2 to 0.7 eV under the highest, and with nitrogen can put it further. Its conduction edge passes over up to as many empty levels that are spread over fewer than ten atoms.", "run_times": ["r²SCAN and HSE06 on the channel's crystal (8 atoms): 8 s on 16 vCPUs (Intel Xeon).", "melt, quench and vibrations of the glass with PET-MAD, 6 runs (93 atoms): 1,764 to 1,951 s each on 4 vCPUs (AMD EPYC).", "r²SCAN relaxation of the glass in the DFT code, 6 runs (93 atoms): 109 to 373 s each on 16 vCPUs (AMD EPYC, Intel Xeon).", "levels of the glass in the DFT code, once with HSE06 and twice with dielectric-dependent PBE0, 6 runs (93 atoms): 173 to 375 s each on 16 vCPUs (AMD EPYC).", "melt and quench of the insulator on the channel with PET-MAD, 10 runs (273 atoms): 661 to 1,506 s each on 16 vCPUs (AMD EPYC, Intel Xeon).", "r²SCAN relaxation of the stack in the DFT code, 10 runs (369 atoms): 159 to 1,036 s each on 16 vCPUs (AMD EPYC, Intel Xeon)."]}